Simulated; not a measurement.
{"reaction": "BiCl2(NH2) → BiCl2 + NH2", "what": "Loss of NH2 from amidodichlorobismuth as a radical, in the gas", "ligands": {"NH2": "amido"}, "about": "Each species is calculated as one uncharged molecule in vacuum, in its lowest form found, whatever its form in a real solid, liquid or vapour. Molecules are chosen to fill series, and some have never been made.", "series": ["Loss of NH2 from MCl2(NH2) as a radical, in the gas", "Loss of X from BiCl2X as a radical, in the gas", "Loss of NH2 from Bi(NH2)Z2 as a radical, in the gas"], "method": {"program": "The DFT code, in Gaussian basis sets, with all electrons and scalar relativity (X2C).", "structures": "Shapes, conformers and spins were searched with the learned potential OrbMol-v2. The lowest few of each spin were then relaxed in PBE0-D3(BJ), which also gave the harmonic vibrations. That used x2c-TZVPPall on C and H, and the energies' basis on other atoms.", "energies": "Single points on those structures, each with a search for lower electronic states, in x2c-TZVPPall (quadruple zeta from K on) with added diffuse functions, and with no counterpoise correction. Open shells are unrestricted, and so is a singlet where that lowers it. Each species has the spin that is lowest in ωB97M-V, which is the main method. ωB97M(2) is a double hybrid.", "CCSD(T)": "On restricted Hartree–Fock orbitals, in x2c-TZVPPall, plus MP2's change on going to x2c-QZVPPall with added diffuse functions. Hf to Hg instead have cc-pwCVTZ-PP and cc-pwCVQZ-PP, with core potentials. The valence is correlated, with any shells just under it, and the rest is frozen. It isn't extrapolated to a complete basis.", "thermal_terms": "An ideal gas at 1 bar, of rigid rotors with PBE0-D3(BJ)'s unscaled harmonic vibrations. The entropy of modes under about 100 cm⁻¹ is damped by Grimme's formula. Only one conformer counts, so entropies and free energies of floppy molecules are rough. All the methods share these terms, and the spin–orbit shift.", "charges_and_bond_orders": "Intrinsic charges and spin populations come from the DFT code's own form of intrinsic atomic orbitals, and bond orders are Wiberg–Mayer indices in similar orbitals.", "spin_orbit_coupling": "Its shift is that of self-consistent two-component PBE0, in a triple-zeta basis with spin–orbit core potentials on heavy atoms. A light degenerate radical has its first-order lowering instead, and a free F, Cl or Br atom has its hydride's shift plus that lowering (an atom's from the DFT code's built-in PBE atom)."}, "check_against_measurements": "This reaction counts as unchecked, as the check had too few cases like it. On 36 measured main-group bond enthalpies (nearly all to H, halogens or alkyls, and none of them to Ga or In), ωB97M-V is off by a mean of 10 kJ/mol (3.1%), and passes the marks that were set beforehand.", "check_of_the_search": "Of 139 random reactions that were searched again, with 2.5 times the effort and other random starts, 0 of 263 species and 2 of 32 saddles came out over 4 kJ/mol lower. The largest fall in a barrier was 41 kJ/mol (13%). The reaction enthalpies moved by a mean of 0.1 kJ/mol (0.04%). That leaves out 1 whose repeat hadn't ended.", "products_less_reactants": {"enthalpy_at_298_K_kJ_per_mol": {"ωB97M-V": 232.2, "PBE0-D3(BJ)": 230.4, "r²SCAN-D4": 225.0, "ωB97M(2)": 240.5, "CCSD(T)": 234.3}, "agreement": "The 5 values agree on its sign. They span 16 kJ/mol, or 7% of ωB97M-V's.", "its_parts_kJ_per_mol": {"ωB97M-V electronic energy": 264.1, "spin–orbit shift": -19.5, "PBE0-D3(BJ) zero-point energy": -15.5, "heating to 298 K": 3.2}, "PBE0-D3(BJ)_entropy_at_298_K_J_per_mol_K": 148, "ωB97M-V_Gibbs_energy_at_1_bar_kJ_per_mol": {"298 K": 188, "500 K": 157, "700 K": 127}, "D3(BJ)_dispersion's_part_of_PBE0's_value_kJ_per_mol": 6.8}, "the_broken_bond_in_PBE0-D3(BJ)": {"ligand": "NH2", "distances_Å": {"Bi–N": 2.105}, "bond_order": 0.93, "relaxed_force_constant_N_per_m": 236, "ligand's_intrinsic_charge_e": -0.33, "ligand's_Bader_charge_e": -0.43, "electronic_energy_to_part_the_unrelaxed_fragments_kJ_per_mol": 264, "their_relaxation_afterwards_kJ_per_mol": {"the rest": -1, "the ligand": -1}}, "ceilings_on_the_rate": {"method": "A rough ceiling, as no path was searched: the equilibrium constant, times the rate at which the two products would rejoin if every collision of hard spheres 5 Å across did so, and at most kT/h. A barrier to rejoining, a change of spin or the need to line up makes the real rate lower, perhaps by powers of ten. It's the forward rate alone, in the high-pressure limit, so a small molecule at a reactor's pressure can be far slower, and a surface far faster. The rates aren't checked against measurements, and an error of 10 kJ/mol changes one 8-fold at 300 °C. The methods share their entropies, whose error can be tenfold too, and isn't in the spread.", "200 °C": {"log10_of_the_rate_per_s": {"ωB97M-V": -7.8, "PBE0-D3(BJ)": -7.6, "r²SCAN-D4": -7.0, "ωB97M(2)": -8.7, "CCSD(T)": -8.1}, "spread_across_methods_in_powers_of_ten": 1.7, "in_ωB97M-V": {"set_by": "the products' parting", "ΔH_kJ_per_mol": 231, "log10_of_the_prefactor_of_exp(−ΔH/RT)_per_s": 17.7}}, "300 °C": {"log10_of_the_rate_per_s": {"ωB97M-V": -3.4, "PBE0-D3(BJ)": -3.2, "r²SCAN-D4": -2.7, "ωB97M(2)": -4.1, "CCSD(T)": -3.6}, "spread_across_methods_in_powers_of_ten": 1.4, "in_ωB97M-V": {"set_by": "the products' parting", "ΔH_kJ_per_mol": 230, "log10_of_the_prefactor_of_exp(−ΔH/RT)_per_s": 17.6}}, "400 °C": {"log10_of_the_rate_per_s": {"ωB97M-V": -0.2, "PBE0-D3(BJ)": -0.1, "r²SCAN-D4": 0.3, "ωB97M(2)": -0.9, "CCSD(T)": -0.4}, "spread_across_methods_in_powers_of_ten": 1.2, "in_ωB97M-V": {"set_by": "the products' parting", "ΔH_kJ_per_mol": 229, "log10_of_the_prefactor_of_exp(−ΔH/RT)_per_s": 17.5}}}, "species": [{"species": "BiCl2(NH2)", "name": "amidodichlorobismuth", "formula": "H2BiCl2N", "spin": "singlet", "starts_relaxed": {"by the learned potential": 24, "by DFT, until clearly higher": 3}, "in_PBE0-D3(BJ)": {"bonds_to_the_centre": [{"ligand": "Cl", "count": 1, "distances_Å": {"Bi–Cl": 2.455}, "bond_order": 0.79, "relaxed_force_constant_N_per_m": 160, "ligand's_intrinsic_charge_e": -0.43}, {"ligand": "Cl", "count": 1, "distances_Å": {"Bi–Cl": 2.444}, "bond_order": 0.82, "relaxed_force_constant_N_per_m": 141, "ligand's_intrinsic_charge_e": -0.42}, {"ligand": "NH2", "count": 1, "distances_Å": {"Bi–N": 2.105}, "bond_order": 0.93, "relaxed_force_constant_N_per_m": 236, "ligand's_intrinsic_charge_e": -0.33}], "angles_degrees": {"Cl–Bi–Cl": [101], "Cl–Bi–N": [95, 98]}, "centre's_charge_e": {"intrinsic": 1.18, "Bader": 1.55}, "dipole_moment_D": 2.73, "highest_filled_level_eV": -7.99, "orbital_gap_eV": 6.08, "zero_point_energy_kJ_per_mol": 70.6, "entropy_at_298_K_J_per_mol_K": 366, "strongest_harmonic_infrared_bands_[cm⁻¹,km/mol]": [[318, 83], [331, 42], [537, 114], [659, 58], [1544, 23]], "atoms_Å": "Bi 0.000 0.000 0.000; Cl 0.679 -2.232 0.764; Cl 1.709 1.393 1.054; N -1.453 0.370 1.477; H -1.057 0.931 2.224; H -1.785 -0.495 1.890"}}, {"species": "BiCl2", "name": "bismuth dichloride", "formula": "BiCl2", "spin": "doublet", "⟨S²⟩_in_ωB97M-V": 0.753, "starts_relaxed": {"by the learned potential": 8, "by DFT, until clearly higher": 3}, "in_PBE0-D3(BJ)": {"bonds_to_the_centre": [{"ligand": "Cl", "count": 2, "distances_Å": {"Bi–Cl": 2.427}, "bond_order": 0.91, "relaxed_force_constant_N_per_m": 201, "ligand's_intrinsic_charge_e": -0.38}], "angles_degrees": {"Cl–Bi–Cl": [99]}, "centre's_charge_e": {"intrinsic": 0.76, "Bader": 1.06}, "centre's_intrinsic_spin_population": 0.92, "dipole_moment_D": 3.56, "highest_filled_level_eV": -6.25, "orbital_gap_eV": 2.89, "zero_point_energy_kJ_per_mol": 4.7, "entropy_at_298_K_J_per_mol_K": 319, "strongest_harmonic_infrared_bands_[cm⁻¹,km/mol]": [[106, 2], [327, 71], [347, 27]], "atoms_Å": "Bi 0.000 0.000 0.000; Cl 1.203 -1.969 0.754; Cl -2.207 -0.580 0.827"}}, {"species": "NH2", "name": "aminyl radical", "formula": "H2N", "smiles": "[NH2]", "spin": "doublet", "⟨S²⟩_in_ωB97M-V": 0.753}], "run_times": ["search over shapes, conformers and spins, with the learned potential OrbMol-v2, 3 runs (3 to 6 atoms): 9 to 25 s each on 4 vCPUs (AMD EPYC).", "PBE0-D3(BJ) relaxations and vibrations, in the DFT code, 3 runs (3 to 6 atoms): 11 to 348 s each on 4 vCPUs (AMD EPYC).", "single points in four functionals, with PBE0's charges and bond orders, in the DFT code, 3 runs (3 to 6 atoms): 13 to 83 s each on 4 vCPUs (AMD EPYC).", "PBE0 single points without and with spin–orbit coupling, in the DFT code, 3 runs (3 to 6 atoms): 6 to 20 s each on 4 vCPUs (AMD EPYC).", "CCSD(T) in a triple-zeta basis, and MP2 in a quadruple-zeta one, in the DFT code (6 atoms): 28 s on 16 vCPUs (AMD EPYC).", "CCSD(T) in a triple-zeta basis, and MP2 in a quadruple-zeta one, in the DFT code (3 atoms): 29 s on 8 vCPUs (AMD EPYC).", "CCSD(T) in a triple-zeta basis, and MP2 in a quadruple-zeta one, in the DFT code (3 atoms): 6 s on 4 vCPUs (AMD EPYC).", "PBE0-D3(BJ) single points of the two unrelaxed fragments, in the DFT code (3 atoms): 11 s on 4 vCPUs (AMD EPYC)."]}